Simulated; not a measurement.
{"property": "XPS core-level shifts at a defect", "host": "β-Ga₂O₃", "formula": "Ga2O3", "space_group": "C2/m", "defect": "Mg on a site of Ga next to S on a site of O", "symbol": "Mg_Ga–S_O(+3)", "charge": 3, "series": ["Core-level shifts of Mg in β-Ga₂O₃", "Core-level shifts of S in β-Ga₂O₃", "Core-level shifts of the host's atoms around a guest on a site of Ga next to S on a site of O in β-Ga₂O₃"], "method": "Every value is calculated by DFT, and not measured, in the plane-wave PAW program VASP 6.6.1. The cell has 170 sites, on a lattice from r²SCAN in our DFT code, with one mean-value k-point, a cutoff of 410 eV, a finer grid for the density than usual and the PAW files Ga_d_GW, Mg_GW, O and S_GW. The start is the lowest state of this charge in an earlier search of many sites, shapes and spins, in r²SCAN and HSE06. Its relaxation is in the meta-GGA r²SCAN, as a closed shell. That state's bonds, charges and core levels are used to choose at most three atoms, within 5.5 Å of the defect. On that structure, r²SCAN, the screened hybrid HSE06 and the GGA PBEsol give each one's binding energy as the difference of two total energies (ΔSCF), without and with a whole core hole. Its electron leaves the cell, the valence electrons relax, and the atoms and the other core electrons are held. The hole has no spin, and there is no spin–orbit coupling. Such an energy holds a constant of the PAW file, so only its shift is given, from a reference in the same supercell. Our own code aligns each cell with the perfect one by its far atoms' core levels, and takes out the potential of a charged defect's images, as Kumagai and Oba's point charges (Phys. Rev. B 89, 195205) in the crystal's calculated static permittivity. Bader charges are from critic2, with the smooth valence density summed in the whole density's basins, so they can differ from all-electron ones. The warm-ups start from neutral atoms' density, which in a charged cell draws a harmless warning from VASP's mixer (BRMIX).", "definitions": "A positive shift is to a higher binding energy. It's that between two peaks of one sample, with one Fermi level, in the limit of few defects. A defect that moves the Fermi level also moves all the peaks together, which isn't counted. A charged defect's own potential is counted, with no screening by free carriers or by a nearby defect of the other sign. The initial-state part is from the Kohn–Sham core level in the ground state, and the screening part is the rest, which is negative where the electrons screen the hole better than at the reference. The final state is the one that an SCF with a closed shell reached, and there are no satellites, widths or intensities. Few atoms lie beside a dilute defect, so a shift doesn't show that its peak could be seen. A small v is a vacancy.", "lab_check": "This method missed its lab check, whose mark was a mean miss of 25%. On 36 shifts of a host's atom with one or two known bonds changed, r²SCAN's mean miss was 0.63 eV, or 56% of the measured shifts' mean size (59% in HSE06 and 52% in PBEsol). Of the 34 that were measured at 0.3 eV or more, it gave 33 the right sign and 1 almost no shift, but it gave the smaller shift of Si–H in silicon the wrong sign. All are lines of O, C, Si, Ge or As, so no metal's line was checked, and none was measured at a lone defect in a bulk crystal. They are of the same bond at a surface, at an interface or in a film, where its strain, screening and charge differ. Our shift was too large in 13 of the 14 where our defect was charged (mostly O–H), and too small in 15 of the 22 where it was neutral. On 6 shifts between two forms of a guest, mostly in heavily doped or implanted samples, r²SCAN's mean miss was 2.55 eV (89%), with every sign right. Most of that miss is from two shifts in SiO₂ between forms of opposite charge, which it made about 2.5 times too large.", "known_error": "In our tests in r²SCAN, a cell about twice as large moved 35 shifts at 16 charged defects by a mean 0.02 eV (1.5% of their mean size) and at most 0.08, and 12 shifts at 6 neutral ones by a mean 0.04 eV (6%) and at most 0.15, at a deep defect in silicon. A cutoff of 600 eV with harder PAW files for the light elements moved 20 shifts by a mean 0.01 eV (0.7%). Like atoms' core levels in the perfect cells differ by up to 0.04 eV, and mostly by under 0.01, so a shift of under 0.1 eV means little. Searching 61 defects again, with three times the random moves, found a lower state at 7 of their 183 stable charges (4%).", "notes": ["In our test on one pair of gas molecules, the frozen core of this PAW file for Mg made the Mg 2p shift 13% larger than all-electron ΔSCF's in PySCF.", "In our tests on a few gas molecules, the frozen core of this PAW file for S made S 2p shifts about 6% larger than all-electron ΔSCF's in PySCF."], "lines": [{"line": "Mg 2p", "atom": "Mg1", "which": "the defect's own Mg", "neighbours_in_r²SCAN": "5 O at 1.93 to 2.20 Å and 1 S at 2.50 Å", "Bader_charge_in_r²SCAN_e": 1.67, "against": "the line of Mg_Ga(-1) in the same crystal", "shift_eV": {"r²SCAN": 2.09, "HSE06": 2.15, "PBEsol": 2.02}, "agreement_between_methods": "The three methods agree on the sign. They span 0.13 eV, or 6% of their mean size.", "parts_in_r²SCAN_eV": {"initial_state": 2.17, "screening": -0.08}, "alignment_and_images_included_in_r²SCAN_eV": 1.23, "reference_sites_in_r²SCAN": [{"neighbours": "6 O at 1.99 to 2.14 Å", "Bader_charge_e": 1.69}]}, {"line": "S 2p", "atom": "S2", "which": "the defect's own S", "neighbours_in_r²SCAN": "2 O at 1.60 to 1.61 Å, 1 Ga at 2.37 Å and 1 Mg at 2.50 Å", "Bader_charge_in_r²SCAN_e": 1.12, "against": "the line of S_O(0) in the same crystal", "shift_eV": {"r²SCAN": 5.66, "HSE06": 5.83, "PBEsol": 5.27}, "agreement_between_methods": "The three methods agree on the sign. They span 0.56 eV, or 10% of their mean size.", "parts_in_r²SCAN_eV": {"initial_state": 5.25, "screening": 0.41}, "alignment_and_images_included_in_r²SCAN_eV": 0.83, "reference_sites_in_r²SCAN": [{"neighbours": "3 Ga at 2.18 to 2.28 Å", "Bader_charge_e": -0.97}]}, {"line": "O 1s", "atom": "O4", "which": "the O whose bonds the defect changes most, or one of several such, which is on or near a site of its own, 1.6 Å from the nearest part of the defect", "neighbours_in_r²SCAN": "1 S at 1.61 Å, 1 Ga at 1.94 Å and 1 Mg at 2.20 Å", "Bader_charge_in_r²SCAN_e": -1.26, "against": "the line of O on the same kind of site in the perfect crystal", "shift_eV": {"r²SCAN": 3.09, "HSE06": 3.15, "PBEsol": 2.89}, "shift_from_the_mean_line_of_all_its_sites_eV": {"r²SCAN": 2.86, "HSE06": 2.92, "PBEsol": 2.67}, "agreement_between_methods": "The three methods agree on the sign. They span 0.26 eV, or 9% of their mean size.", "parts_in_r²SCAN_eV": {"initial_state": 3.02, "screening": 0.07}, "alignment_and_images_included_in_r²SCAN_eV": 0.9, "reference_sites_in_r²SCAN": [{"share": 0.33, "neighbours": "4 Ga at 1.87 to 2.08 Å", "Bader_charge_e": -1.31, "shift_from_the_mean_eV": 0.1}, {"share": 0.33, "neighbours": "3 Ga at 1.84 to 1.94 Å", "Bader_charge_e": -1.3, "shift_from_the_mean_eV": 0.12}, {"is_this_atom's": true, "share": 0.33, "neighbours": "3 Ga at 1.84 to 1.94 Å", "Bader_charge_e": -1.3, "shift_from_the_mean_eV": -0.22}]}], "structure_in_r²SCAN": {"shape": "One Mg lies 0.47 Å from a 6-fold site of Ga, with 5 O at 1.93 to 2.20 Å and 1 S at 2.50 Å. One S lies between the sites, with 2 O at 1.60 to 1.61 Å, 1 Ga at 2.37 Å and 1 Mg at 2.50 Å. A 3-fold site of O is empty, 2.30 Å from the Mg and 1.29 Å from the S. Those two atoms are 2.50 Å apart. Of the host's other atoms, these have drawn apart: Ga–O from 1.94 to 2.59 Å and Ga–O from 1.94 to 2.88 Å. The empty site of O is of kind 3 of 3, which has 3 Ga at 1.84 to 1.94 Å in the perfect crystal. The site of Ga that holds Mg is of kind 2 of 2, which has 6 O at 1.94 to 2.07 Å in the perfect crystal.", "largest_force_eV_per_Å": 0.03, "triplet_above_the_closed_shell_at_this_structure_and_k_point_eV": 3.27, "nearest_and_most_shifted_atoms": {"columns": "atom, x, y and z (Å from the defect's middle), Bader charge (e), and initial-state shift (eV; Ga 2p, Mg 2p, O 1s and S 2p) from its own site in the perfect crystal, or for one of the defect's own atoms from its reference", "rows": ["Mg1 -0.566 0.728 1.237 +1.67 +2.17", "S2 0.606 0.125 -0.884 +1.12 +5.25", "O3 2.138 0.399 -1.270 -1.26 +3.37", "O4 0.068 1.624 -0.673 -1.26 +3.02", "O5 -2.286 0.640 0.370 -1.35 +0.39", "O6 -0.587 2.353 2.273 -1.36 +0.76", "O7 -0.574 -0.955 2.256 -1.35 +0.86", "O8 1.496 0.706 1.626 -1.33 +0.75", "Ga9 -0.457 -2.526 1.057 +1.95 +1.26", "Ga10 -0.644 -0.810 -2.671 +1.81 +1.66", "O11 1.451 -2.309 1.450 -1.30 +0.89", "O12 -2.242 -2.340 0.450 -1.29 +1.03", "Ga13 2.983 0.650 0.564 +1.90 +1.40", "Ga14 -0.613 2.191 -2.401 +1.92 +1.42", "O15 -1.638 0.696 -2.597 -1.27 +1.14", "O16 -1.501 -2.343 -2.345 -1.27 +1.19", "Ga17 2.782 -0.975 -2.901 +2.00 +1.30", "Ga18 2.764 2.293 -2.927 +1.98 +1.33"]}, "references": {"Mg_Ga(-1)": "One Mg lies on a 6-fold site of Ga, with 6 O at 1.99 to 2.14 Å. The site of Ga that holds Mg is of kind 2 of 2, which has 6 O at 1.94 to 2.07 Å in the perfect crystal.", "S_O(0)": "One S lies 0.43 Å from a 3-fold site of O, with 3 Ga at 2.18 to 2.28 Å. The site of O that holds S is of kind 3 of 3, which has 3 Ga at 1.84 to 1.94 Å in the perfect crystal."}, "primitive_cell_Å": ["0.0000 3.0398 0.0000", "-1.3888 0.0000 5.6410", "6.1283 -1.5199 0.0022"], "supercell_matrix": [[-2, -2, -1], [-4, 1, 0], [1, -1, -2]], "nearest_image_Å": 12.6}, "run_times": ["r²SCAN relaxation in VASP, with core levels and a triplet's single point, 3 runs (170 atoms): 1,319 to 2,392 s each on 16 vCPUs (AMD EPYC, Intel Xeon).", "r²SCAN relaxation of the perfect cell in VASP, with core levels (170 atoms): 1,010 s on 16 vCPUs (AMD EPYC).", "r²SCAN single point in VASP, and its Bader charges in critic2, 4 runs (170 atoms): 604 to 828 s each on 16 vCPUs (AMD EPYC).", "r²SCAN single points without a core hole and with each, in VASP, from a semilocal warm-up, 4 runs (170 atoms): 945 to 2,215 s each on 16 vCPUs (AMD EPYC, Intel Xeon).", "HSE06 single point without a core hole, in VASP, from a semilocal warm-up, 4 runs (170 atoms): 2,408 to 3,511 s each on 16 vCPUs (AMD EPYC).", "HSE06 single point with a core hole, in VASP, from a semilocal warm-up, 8 runs (170 atoms): 2,647 to 3,651 s each on 16 vCPUs (AMD EPYC, Intel Xeon).", "PBEsol single points without a core hole and with each, in VASP, from a semilocal warm-up, 4 runs (170 atoms): 712 to 1,009 s each on 16 vCPUs (AMD EPYC).", "PBEsol single point without a core hole, in VASP, from a semilocal warm-up (170 atoms): 371 s on 16 vCPUs (AMD EPYC)."]}